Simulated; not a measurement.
{"formula": "Al2CS", "space_group": "I-42d", "property": "Seebeck coefficient against doping and temperature", "of": {"carriers": "holes"}, "method": {"name": "Boltzmann equation at a constant relaxation time, on r²SCAN's bands with spin–orbit coupling", "program": "The DFT code and BoltzTraP2 26.3.1"}, "notes": ["BoltzTraP2 interpolated the bands from 321 k-points that symmetry leaves distinct, and misses further points near the edges by about 1 meV.", "Each mass is that of one parabolic band with as many holes and the same conductivity or Seebeck coefficient.", "The values without an axis are for grains of all orientations side by side.", "While one sign of carrier conducts, the coefficient depends on how the relaxation time changes with energy, and not on its length. The second set of values has scattering in proportion to the density of states, which in doped crystals missed measurements by more, nearly always falling short, and sometimes had the wrong sign.", "Doping only moves the Fermi level in the static crystal's bands, which is crude at 10²¹ per cm³. Phonon drag and polarons are left out, and whether the crystal can be so doped or so heated isn't calculated.", "The remaining notes are on the crystal's structure and ground state.", "The gap in r²SCAN is typically 20 to 30% too narrow, by our tests."], "caution": "Some of these results are doubtful; see the notes after them.", "values": {"net_doping_per_cm3": [1e+18, 1e+19, 1e+20, 1e+21], "seebeck_coefficient_microvolt_per_K": {"300 K": [630, 432, 242, 101], "600 K": [741, 543, 347, 171], "900 K": [799, 601, 404, 215]}, "seebeck_coefficient_with_scattering_by_density_of_states_microvolt_per_K": {"300 K": [551, 355, 173, 52], "600 K": [663, 465, 272, 112], "900 K": [729, 531, 335, 156]}, "seebeck_coefficient_by_axis_microvolt_per_K": {"a": {"300 K": [630, 432, 241, 97], "600 K": [736, 538, 342, 164], "900 K": [792, 593, 396, 207]}, "c": {"300 K": [629, 432, 243, 113], "600 K": [755, 557, 362, 187], "900 K": [818, 619, 422, 233]}}, "conductivity_over_relaxation_time_1e18_per_ohm_m_s": {"300 K": [0.032, 0.32, 3.1, 28], "600 K": [0.028, 0.28, 2.8, 27], "900 K": [0.026, 0.26, 2.6, 25]}, "conductivity_over_relaxation_time_by_axis_1e18_per_ohm_m_s": {"a": {"300 K": [0.035, 0.35, 3.5, 30], "600 K": [0.031, 0.31, 3.1, 28], "900 K": [0.028, 0.28, 2.7, 26]}, "c": {"300 K": [0.025, 0.24, 2.4, 22], "600 K": [0.023, 0.23, 2.3, 23], "900 K": [0.023, 0.23, 2.3, 23]}}, "fermi_level_below_the_valence_band_top_eV": {"300 K": [-0.12, -0.05, 0.01, 0.12], "600 K": [-0.3, -0.18, -0.06, 0.09], "900 K": [-0.51, -0.33, -0.15, 0.05]}, "conductivity_mass_in_electron_masses": {"300 K": [0.89, 0.89, 0.91, 1.0], "600 K": [0.99, 0.99, 1.0, 1.1], "900 K": [1.1, 1.1, 1.1, 1.1]}, "seebeck_mass_in_electron_masses": {"300 K": [2.9, 2.9, 2.9, 3.7], "600 K": [3.4, 3.4, 3.4, 3.7], "900 K": [3.6, 3.6, 3.6, 3.6]}, "highest_power_factor_over_relaxation_time_1e10_W_per_m_K2_s": {"300 K": 28, "600 K": 78, "900 K": 120}, "doping_at_that_power_factor_per_cm3": {"300 K": 1e+21, "600 K": 1e+21, "900 K": 1e+21}, "seebeck_coefficient_at_that_power_factor_microvolt_per_K": {"300 K": 101, "600 K": 171, "900 K": 215}, "gap_of_these_bands_eV": 2.06}, "structure": {"cell": {"a": 5.015, "c": 9.68}, "sites": [["Al", "8d", 0.1762, 0.25, 0.125], ["C", "4a", 0, 0, 0], ["S", "4b", 0, 0, 0.5]], "relaxed_in": "r²SCAN", "starting_structure": "a calculated one from the Open Quantum Materials Database"}, "ground_state": {"method": "r²SCAN", "program": "dft", "energy_above_hull_meV_per_atom": 0, "magnetic_order": "none"}, "notes_on_the_results": {"notes": ["The bands have a gap of 2.06 eV, against a gap of 2.07 eV without spin–orbit coupling.", "Within 0.3 eV of their top, the valence bands have maxima at Γ (one valley), at Γ (one valley, 0.02 eV lower) and at Γ (one valley, 0.23 eV lower).", "The highest power factor is sought among the dopings of 10¹⁷ to 10²¹ per cm³ that give the coefficient the carriers' own sign, and leave the Fermi level within 0.5 eV of the gap. At 300, 600 and 900 K it is still rising at one of those limits."], "on_the_method": {"known_error": "In our only tests with gaps over 1 eV in r²SCAN, on three oxides and TiCoSb, whose gaps reach 2.2 eV, it fell short of all 14 measured coefficients, typically by a third."}}, "run_times": {"this_property": ["r²SCAN+SOC single point with band energies, 3 runs (8 atoms, 75 k-points): from 7 s (bands at 48 k-points) to 15 s (bands at 142 k-points) on 16 vCPUs (AMD EPYC), summing to 36 s.", "BoltzTraP2, band interpolation and Boltzmann transport (8 atoms, 12 bands, 321 irreducible k-points): 9 s on 4 vCPUs (Intel Xeon).", "BoltzTraP2, band interpolation and search for valleys (8 atoms, 12 bands, 321 irreducible k-points): 4 s on 4 vCPUs (AMD EPYC).", "Together these used 10 vCPU-minutes."]}}